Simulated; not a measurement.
{"formula": "BaCaMgAsP", "space_group": "Cmc2_1", "property": "point defect", "of": {"defect": "Ba vacancy"}, "method": {"name": "HSE06 supercell at one k-point, with the atoms held where r²SCAN+rVV10 left them after a search in PBEsol, and corrected for its size", "program": "VASP 6.6.1, with our DFT code for the band gap and the permittivities, and pydefect 0.10.1 for the correction"}, "notes": ["Charges from +2 to −2 were calculated, in a supercell of 50 atoms whose images lie 11.3 Å apart. There, at one mean-value k-point, away from Γ, VASP relaxed 21 defect structures with PBEsol, and then, with r²SCAN+rVV10, the best at each charge that the defect held. A relaxation stops, often at its first step in the second functional, once it is predicted to gain under 4 meV more in the first or 8 meV in the second, and that gain is counted. One that runs out of steps may have up to 50 meV left. The size correction (after Kumagai and Oba) uses a static permittivity of 14.7 to 17.4 by axis.", "At a charge of 0 or above, the vacancy's holes can bond the anions around it in many ways. So further starting structures brought those anions together, or moved one towards the empty site. The most promising new structures, if any, were also relaxed in r²SCAN+rVV10, and count where it finds them clearly lower. A still lower one isn't ruled out.", "A shallow level's depth isn't the hybrid's own, since the model takes its mass and permittivity from the study in r²SCAN."], "caution": "Some of these results are doubtful; see the notes after them.", "structure": {"cell": {"a": 4.394, "b": 17.381, "c": 7.118}, "sites": [["Ba", "4a", 0, 0.2018, 0], ["Ca", "4a", 0, 0.0287, 0.309], ["Mg", "4a", 0, 0.4066, 0.1412], ["As", "4a", 0, 0.4443, 0.5171], ["P", "4a", 0, 0.1613, 0.5511]], "relaxed_in": "r²SCAN+rVV10", "starting_structure": "a calculated one from the Open Quantum Materials Database"}, "values": {"host_band_gap_eV": 1.31, "stable_charges": [0, -1, -2], "transition_levels": [{"charges": "0/-1", "above_valence_band_eV": 0.02, "below_conduction_band_eV": 1.29, "kind": "shallow acceptor"}, {"charges": "-1/-2", "above_valence_band_eV": 0.09, "below_conduction_band_eV": 1.22, "kind": "shallow acceptor"}]}, "ground_state": {"method": "r²SCAN+rVV10", "program": "our DFT code", "energy_above_hull_meV_per_atom": 4, "magnetic_order": "none"}, "notes_on_the_results": {"notes": ["VASP then ran HSE06 on three of the defect's structures and on the perfect cell, with the atoms held. Those are the states that were stable in r²SCAN or might become so, and the hybrid hasn't tested any other charge. The valence-band top is the perfect cell's highest level, moved by r²SCAN's step from its k-point to the true top, and the gap of 1.3 eV is HSE06's by our DFT code.", "As the Fermi level rises through the gap, the defect's charge goes from 0 to −1, then −2. (0/−1) is shallow: no deeper state of its hole was found, and a hydrogen-like model with a calculated band mass of 0.44 free-electron masses binds it by roughly 0.023 eV. (−1/−2) is shallow: no deeper state of its hole was found, and a hydrogen-like model with a calculated band mass of 0.44 free-electron masses binds it by roughly 0.091 eV. No positive state was found to be stable in the gap (though +2 misses by only 0.13 eV).", "Counting from the valence-band top, the study from r²SCAN+rVV10's energies, in the same gap, has (0/−1) shallow, about 0.023 eV from the valence-band top by a hydrogen-like model; (−1/−2) shallow, about 0.091 eV from the valence-band top by a hydrogen-like model.", "At a charge of −2, its 3 nearest P (at first 3.26 Å away) move about 0.15 Å outwards, its 2 nearest As (at first 3.36 Å away) move about 0.05 Å outwards, its 3 nearest Mg (at first 3.70 to 3.86 Å away) move about 0.1 Å inwards, and its nearest Ca (at first 3.73 Å away) moves about 0.3 Å inwards.", "In HSE06 some of the charge is in a band at a charge of −1, so that state is left out.", "These further numbers aren't settled. A state at a charge of −1 isn't counted, since some of the charge is in a band. If it is counted, then by HSE06's own states, at +2, −1 and −2, (−1/−2) lies 0.25 eV above the valence-band top. The energy of so spread a hole depends on the cell. At its one k-point, the perfect crystal's highest filled level lies 0.13 eV below the valence-band top, and the hole gains up to 0.10 eV by exchange with itself.", "The remaining notes are on the crystal's structure and ground state.", "At its size, the gap in r²SCAN+rVV10 is typically 20 to 40% too narrow, by our tests, and can be under half the real one."], "on_the_method": {"known_error": "This sort of defect wasn't checked systematically, but donors' levels deeper than 0.1 eV were 0.3 eV from measured ones on average, and anion vacancies' 0.5 eV."}}, "run_times": {"this_property": ["Our DFT code, r²SCAN single point, 2 runs (10 atoms): 15 s (40 k-points) and 27 s (162 k-points) on 4 vCPUs (AMD EPYC).", "Our DFT code, r²SCAN single point with band energies, 2 runs (10 atoms, 40 k-points): 12 s (bands at 8 k-points) and 29 s (bands at 63 k-points) on 4 vCPUs (AMD EPYC).", "Our DFT code, HSE06 single point with band energies (10 atoms, 48 k-points, bands at 2 k-points): 2.2 min on 16 vCPUs (Intel Xeon).", "Our DFT code, r²SCAN single point with band energies (10 atoms, 80 k-points, bands at 4 k-points): 15 s on 4 vCPUs (Intel Xeon).", "Our DFT code, r²SCAN DFPT Γ-point phonons, permittivity and Born charges with their ground state (10 atoms, 120 k-points, further k-points of its own for the field's response): 2.9 min on 16 vCPUs (Intel Xeon).", "pydefect, finite-size charge corrections, 19 runs: 2 to 3 s each on 4 vCPUs, summing to 48 s.", "Its runs, timed or not, include those on the perfect crystal, and the semilocal search for the defect's structures."]}}